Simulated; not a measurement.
{"formula": "Rb2GeOSeS", "space_group": "C2/m", "property": "relaxed structure and formation energy", "method": {"name": "r²SCAN+rVV10", "program": "dft"}, "notes": ["A learned potential took the relaxation's first steps, and DFT finished it. No distortion of lower symmetry was looked for, except any that an order of spins or orbitals brings, so the crystal may be unstable against one.", "The hull is built from a list of measured and predicted phases of these elements, in the same method. Most of those were relaxed by a learned potential and then loosely by DFT, which in a few left the potential's cell as it was.", "A label such as Rb1 counts that element's sites, in the structure's order.", "Our list of phases has no other structure of this formula, so none was compared.", "The gap in r²SCAN+rVV10 is typically 20 to 30% too narrow, by our tests."], "structure": {"cell": {"a": 13.493, "b": 6.695, "c": 9.654, "beta": 129.08}, "sites": [["Rb", "4i", 0.0697, 0, 0.3324], ["Rb", "4i", 0.2686, 0, 0.1641], ["Ge", "4i", 0.3934, 0, 0.832], ["O", "4g", 0, 0.308, 0], ["Se", "4i", 0.403, 0, 0.6041], ["S", "4i", 0.2097, 0, 0.7704]], "relaxed_in": "r²SCAN+rVV10", "before_relaxation": {"source": "a calculated one from the Open Quantum Materials Database", "space_group": "C2/m", "cell": {"a": 13.807, "b": 6.82, "c": 9.816, "beta": 128.2}, "sites": [["Rb", "4i", 0.0726, 0, 0.3472], ["Rb", "4i", 0.291, 0, 0.1808], ["Ge", "4i", 0.3932, 0, 0.8383], ["O", "4g", 0, 0.3097, 0], ["Se", "4i", 0.3941, 0, 0.603], ["S", "4i", 0.2149, 0, 0.7844]]}}, "values": {"formation_energy_eV_per_atom": -1.375, "energy_above_hull_meV_per_atom": 27, "cohesive_energy_eV_per_atom": 3.77, "band_gap_eV": 2.91, "gap_is_direct": false, "least_direct_gap_eV": 3.09, "density_g_per_cm3": 3.64, "volume_Å3_per_atom": 28.21, "magnetic_order": "none", "dimensions_of_bonding": 3, "is_polar": false, "nearest_neighbours_Å": {"Ge–O": 1.85, "Ge–S": 2.15, "Ge–Se": 2.28, "Rb–S": 3.24}, "neighbours": {"Rb1": "2 S at 3.24 and 3.37 Å, 3 Se (2 at 3.38 and 1 at 3.50 Å) and 2 O at 3.41 Å [distorted RbS₂Se₃O₂ pentagonal bipyramid]", "Rb2": "3 S (1 at 3.36 and 2 at 3.38 Å), 2 Se at 3.41 and 3.48 Å and 2 O at 3.56 Å", "Ge": "2 O at 1.85 Å (88° apart), 1 S at 2.15 Å and 1 Se at 2.28 Å [GeO₂SSe tetrahedron, angles 88 to 119°]", "O": "2 Ge at 1.85 Å (92° apart) and 4 Rb (2 at 3.41 and 2 at 3.56 Å)", "Se": "1 Ge at 2.28 Å and 5 Rb at 3.38 to 3.50 Å", "S": "1 Ge at 2.15 Å and 5 Rb at 3.24 to 3.38 Å"}, "shortest_distances_of_other_pairs_Å": {"Ge–Ge": 2.65, "Rb–Ge": 3.87, "Rb–Rb": 3.92}, "lowest_mixture_of_other_formulas": [{"formula": "Rb4GeSe4", "space_group": "P-43n", "share_of_atoms": 0.375, "formation_energy_eV_per_atom": -1.191, "structure_is_by_analogy": true}, {"formula": "Rb2Ge4O9", "space_group": "P-3c1", "share_of_atoms": 0.278, "formation_energy_eV_per_atom": -1.973, "structure_is_from": "the Materials Project"}, {"formula": "Rb2GeS3", "space_group": "C2/m", "share_of_atoms": 0.222, "formation_energy_eV_per_atom": -1.125, "structure_is_from": "the Materials Project"}, {"formula": "Rb4GeS4", "space_group": "P-43n", "share_of_atoms": 0.125, "formation_energy_eV_per_atom": -1.255, "structure_is_by_analogy": true}], "energy_above_that_mixture_meV_per_atom": 27}, "notes_on_the_results": {"notes": ["Through its 2 O, 1 Se and 1 S, Ge shares an edge with 1 Ge. That count leaves out Rb.", "The formation energy is relative to bcc Rb, diamond Ge, O₂ molecules, trigonal Se and orthorhombic S₈.", "No moments survive from a start with parallel spins.", "The band gap is indirect, from the zone-boundary point k = (1, 0, 0) to Γ. The least direct gap lies at Γ. Here k is in the reciprocal axes of the conventional cell."], "on_the_method": {"known_error": "On compounds with a large volume per atom in our tests, it missed measured formation enthalpies by 0.06 eV per atom and volumes by 1.7% on average. Its competing phases and elements may have used any of our builds. Put on one zero, their energies agreed within 0.13 meV per atom in nine of ten, but about one magnetic run in fifty ended in another state."}}, "run_times": {"relaxation_and_ground_state": ["The learned potential PET-MAD, first guess at the structure, which DFT may not use (12 atoms): 15 s on 4 vCPUs (AMD EPYC).", "r²SCAN+rVV10 single point (12 atoms, 36 k-points, spin-polarised): 29 s on 4 vCPUs (Intel Xeon).", "r²SCAN+rVV10 single point (12 atoms, 120 k-points): 14 s on 16 vCPUs (Intel Xeon).", "r²SCAN+rVV10 relaxation (12 atoms, 36 k-points, 7 steps): 10 s on 16 vCPUs (Intel Xeon).", "r²SCAN+rVV10 single point with band energies (12 atoms, 36 k-points, bands at 75 k-points): 6 s on 16 vCPUs (AMD EPYC).", "r²SCAN+rVV10 single point with band energies (12 atoms, 36 k-points, bands at 10 k-points): 18 s on 4 vCPUs (Intel Xeon).", "Together these used 12 vCPU-minutes."]}}